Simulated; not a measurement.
{"formula": "V2PdPt5", "space_group": "Pbam", "property": "magnetic ground state among collinear orders", "method": {"name": "r²SCAN", "program": "dft", "known_error": "On metals of V to Ni other than oxides and halides in our tests, it told rightly whether a magnet has a net moment or is an antiferromagnet in 82 of 96, made strong magnets' net moments 14% too large on average, and gave moments to 13 of 22 that have no magnetic order. Its competing phases and elements may have used any of our builds. Put on one zero, their energies agreed within 0.13 meV per atom in nine of ten, but about one magnetic run in fifty ended in another state."}, "notes": ["The moments are spins alone, and a site's is that within a sphere whose radius is about 0.4 of its atom's shortest bond.", "A label such as Pt1 counts that element's sites, in the structure's order.", "The values with spin–orbit coupling rest on a further run, with no atom moved and the spins started along c. All the others leave it out.", "The polarisation is averaged over about 0.1 eV.", "Moments that are too large can reverse the polarisation's sign, as they do in iron.", "In our tests r²SCAN made most magnetic metals' net moments too large, a few by over half. A weak moment can be several times too large, and even a large one may not be real."], "caution": "Some of these results are doubtful; see the notes after them.", "values": {"magnetic_order": "ferromagnetic", "kind_of_order_is_decided_in_this_method": true, "net_moment_μB_per_formula_unit": 2.69, "magnetisation_T": 0.27, "site_moments_μB": {"V": 1.65, "Pd": -0.1, "Pt1": -0.15, "Pt2": -0.14, "Pt3": -0.15}, "spin_polarisation_at_fermi_level_percent": 63, "with_spin_orbit": {"sizes_of_spin_moments_μB": {"V": 1.66}, "net_spin_moment_μB_per_formula_unit": 2.81}, "without_it_on_the_same_k_points": {"sizes_of_spin_moments_μB": {"V": 1.67}, "net_spin_moment_μB_per_formula_unit": 2.79}, "list_of_orders": [{"order": "parallel spins", "energy_meV_per_magnetic_atom": 0}, {"order": "spins opposed in all of the V–V pairs at 3.89 Å and none at 5.51 Å", "energy_meV_per_magnetic_atom": 31}, {"order": "spins opposed in 1/6 of the V–V pairs at 3.89 Å and 1/3 at 5.51 Å", "energy_meV_per_magnetic_atom": 38}, {"order": "spins opposed in 1/3 of the V–V pairs at 3.89 Å and half at 5.51 Å", "energy_meV_per_magnetic_atom": 43}]}, "structure": {"cell": {"a": 5.505, "b": 11.012, "c": 3.896}, "sites": [["V", "4g", 0.2485, 0.3746, 0], ["Pd", "2b", 0, 0, 0.5], ["Pt", "2d", 0, 0.5, 0.5], ["Pt", "4g", 0.2506, 0.1246, 0], ["Pt", "4h", 0.0008, 0.2502, 0.5]], "relaxed_in": "r²SCAN", "starting_structure": "a calculated one from the Alexandria database"}, "ground_state": {"method": "r²SCAN", "program": "dft", "energy_above_hull_meV_per_atom": 7}, "notes_on_the_results": {"notes": ["By their coarse meshes of k-points, the list's energies can be several meV off.", "This is the lowest state found from 15 collinear starts. The list's distances and energies, per V, are from rougher runs with fewer k-points, on the structure relaxed from parallel spins. With the full k-points, and relaxed only where that promised a gain, the best other state lies 32 meV per V higher. The list leaves out further states, from +53 up."]}}